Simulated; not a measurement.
{"formula": "BaSr7MnTi7O24", "space_group": "R3m", "property": "effective masses", "method": {"name": "r²SCAN+U without spin–orbit coupling or phonons, as the bare bands' conductivity masses, averaged over each edge's carriers at 300 K", "program": "The DFT code and BoltzTraP2 26.3.1", "known_error": "We have no test on magnets, whose masses depend strongly on the functional and the U."}, "notes": ["A carrier's mass is the harmonic mean over directions.", "The distance to the next band is the least at one k-point, among the states within 0.1 eV of the edge.", "The moments are held in their order, which a real crystal may have lost at 300 K. Another order, even of nearly the same energy, can halve or double a heavy mass.", "The calculated cell is nearly 16 copies of a smaller one. That folds the bands, so the next band can be the same one, brought from another wavevector.", "These masses can depend strongly on the U, and with the same U two codes differed by a quarter in one of our tests. Real carriers in such a crystal may hop as small polarons, which are left out.", "The remaining notes are on the crystal's structure and ground state.", "In our tests on oxides, the gap in r²SCAN with a U missed measured ones by 0.5 eV on average, and was about as often too wide as too narrow.", "r²SCAN+U can choose the wrong magnetic order, or give one to a crystal that really has none."], "structure": {"cell": {"a": 11.054, "c": 13.536}, "sites": [["Ba", "3a", 0, 0, -0.0001], ["Sr", "3a", 0, 0, 0.4972], ["Sr", "9b", 0.1657, 0.8343, 0.3312], ["Sr", "9b", 0.168, 0.832, 0.8323], ["Mn", "3a", 0, 0, 0.2493], ["Ti", "3a", 0, 0, 0.7475], ["Ti", "9b", 0.1659, 0.8341, 0.5815], ["Ti", "9b", 0.168, 0.832, 0.0818], ["O", "9b", 0.0831, 0.9169, 0.6643], ["O", "9b", 0.083, 0.917, 0.1693], ["O", "9b", 0.2488, 0.7512, 0.4966], ["O", "9b", 0.2517, 0.7483, 0.9982], ["O", "18c", 0.0004, 0.2534, 0.9988], ["O", "18c", 0.0847, 0.4176, 0.1651]], "relaxed_in": "r²SCAN+U (U = 1.7 eV on Mn and 1.4 eV on Ti)", "starting_structure": "a calculated one from the Materials Project"}, "values": {"electron_mass_mₑ": 1.7, "electron_masses_by_direction_mₑ": {"in the ab plane": 1.7, "along c": 1.7}, "electron_density_of_states_mass_mₑ": 4.7, "effective_density_of_conduction_states_at_300_K_per_cm3": 2.6e+20, "distance_to_the_next_conduction_band_of_its_spin_eV": 0.0, "hole_mass_mₑ": 1.9, "hole_masses_by_direction_mₑ": {"in the ab plane": 1.9, "along c": 1.9}, "hole_density_of_states_mass_mₑ": 5.3, "effective_density_of_valence_states_at_300_K_per_cm3": 3.1e+20, "distance_to_the_next_valence_band_of_its_spin_eV": 0.0}, "ground_state": {"method": "r²SCAN+U", "program": "dft", "energy_above_hull_meV_per_atom": 9, "magnetic_order": "antiferromagnetic"}, "notes_on_the_results": {"notes": ["Two bands of one spin meet at the conduction bottom, to within 5 meV.", "Three bands of one spin meet at the valence top, to within 5 meV."]}, "run_times": {"this_property": ["r²SCAN+U single point with band energies, 11 runs (80 atoms, 50 k-points, spin-polarised): from 2.1 min (bands at 13 k-points) to 11 min (bands at 108 k-points) on 16 vCPUs (AMD EPYC), summing to 95 min.", "BoltzTraP2, band interpolation and Boltzmann transport (80 atoms, 36 bands, 381 irreducible k-points): 9 s on 4 vCPUs (AMD EPYC).", "Together these used 25 vCPU-hours."]}}